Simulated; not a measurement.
{"formula": "Ba4Cr2WMoO12", "space_group": "R-3m", "property": "effective masses", "method": {"name": "r²SCAN+U without spin–orbit coupling or phonons, as the bare bands' conductivity masses, averaged over each edge's carriers at 300 K", "program": "The DFT code and BoltzTraP2 26.3.1", "known_error": "We have no test on magnets, whose masses depend strongly on the functional and the U."}, "notes": ["A carrier's mass is the harmonic mean over directions.", "The distance to the next band is the least at one k-point, among the states within 0.1 eV of the edge.", "Spin–orbit coupling on its heavy atoms can change the masses markedly.", "The moments are held in their order, which a real crystal may have lost at 300 K. Another order, even of nearly the same energy, can halve or double a heavy mass.", "Values are capped at 50 mₑ. A heavier mass is only rough, and the interpolation's noise can make it far too light.", "The calculated cell is nearly 4 copies of a smaller one. That folds the bands, so the next band can be the same one, brought from another wavevector.", "These masses can depend strongly on the U, and with the same U two codes differed by a quarter in one of our tests. Real carriers in such a crystal may hop as small polarons, which are left out.", "The remaining notes are on the crystal's structure and ground state.", "The gap in r²SCAN+U may be too narrow, but a U on Mo or W can also open a gap in a crystal that is really a metal.", "r²SCAN+U can choose the wrong magnetic order, or give one to a crystal that really has none."], "values": {"electron_mass_mₑ": 1.8, "electron_masses_by_direction_mₑ": {"in the ab plane": 1.2, "along c": "over 50"}, "electron_density_of_states_mass_mₑ": 1.9, "effective_density_of_conduction_states_at_300_K_per_cm3": 6.5e+19, "distance_to_the_next_conduction_band_of_its_spin_eV": 0.73, "hole_mass_mₑ": 2.4, "hole_masses_by_direction_mₑ": {"in the ab plane": 1.6, "along c": "over 50"}, "hole_density_of_states_mass_mₑ": 4.7, "effective_density_of_valence_states_at_300_K_per_cm3": 2.6e+20, "distance_to_the_next_valence_band_of_its_spin_eV": 0.34}, "structure": {"cell": {"a": 5.67, "c": 28.014}, "sites": [["Ba", "6c", 0, 0, 0.1271], ["Ba", "6c", 0, 0, 0.3769], ["Cr", "6c", 0, 0, 0.249], ["W", "3a", 0, 0, 0], ["Mo", "3b", 0, 0, 0.5], ["O", "18h", 0.1612, 0.8388, 0.9604], ["O", "18h", 0.1658, 0.8342, 0.2103]], "relaxed_in": "r²SCAN+U (U = 1 eV on Cr, 3 eV on W and 2.7 eV on Mo)", "starting_structure": "a calculated one from the Materials Project"}, "ground_state": {"method": "r²SCAN+U", "program": "dft", "energy_above_hull_meV_per_atom": 23, "magnetic_order": "antiferromagnetic"}, "notes_on_the_results": {"notes": ["Electrons: 1.18 mₑ in the ab plane and 12000 along c, with a harmonic mean of 1.78. Their density-of-states mass, with all bands and valleys, is 1.88 mₑ. At the edge's own wavevector, the next band of its spin lies 0.83 eV higher. Among the states within 0.1 eV of the edge, that vertical distance falls to about 0.73 eV.", "Holes: 1.58 mₑ in the ab plane and 5700 along c, with a harmonic mean of 2.37. Their density-of-states mass, with all bands and valleys, is 4.75 mₑ. At the edge's own wavevector, the next band of its spin lies 0.68 eV lower. Among the states within 0.1 eV of the edge, that vertical distance falls to about 0.34 eV."]}, "run_times": {"this_property": ["r²SCAN+U single point with band energies, 5 runs (40 atoms, 98 k-points, spin-polarised): from 80 s (bands at 16 k-points) to 3.3 min (bands at 320 k-points) on 16 vCPUs, summing to 12 min.", "BoltzTraP2, band interpolation and Boltzmann transport (40 atoms, 6 bands, 210 irreducible k-points): 4 s on 4 vCPUs (AMD EPYC).", "Together these used 3.1 vCPU-hours."]}}